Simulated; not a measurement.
{"material": "amorphous SiO₂/largely crystalline HfO₂ with an oxide layer of 75% Li and 25% Ga", "family": "dipole layers between amorphous silica and largely crystalline hafnia", "design": {"dopant": "Li", "codopant": "Ga", "share": 25}, "added_cations_1e14_per_cm2": {"Ga": 1.81, "Li": 5.44}, "method": "Learned potentials made this structure. NEP89 quenched the two films, and PET-MAD relaxed them, and then, with every mass set to 25 u, melted the middle of the stack at 5000 K, held it at 3200 K for 4.5 ps, cooled it to 1400 K in 9 ps and then to 100 K, and relaxed it. r²SCAN at 500 eV (PAW, Γ point, dipole correction) then relaxed it for up to 12 steps, towards 0.12 eV/Å. Atoms tagged 0 stayed where the potentials put them, and those tagged 2 moved as one body. The undoped stacks' and crystalline oxides' values were calculated beforehand in the DFT code, with the same PAW files. A threshold shift is the vacuum step of a blank, which is the same stack with a layer of HfO₂, less this stack's.", "check_against_measurements": "This method missed its check: for six elements, differences between mean shifts were 0.32 V off, where 0.25 was allowed and predicting no change gives 0.44. That supports a large change's direction, and not its size. The other quantities are unchecked. No measured shift was compared for Ga. No measured shift was compared for Li.", "limits": "There is no silicon channel, gate metal or fixed charge, and the layer was put at the interface by hand. The potentials have no explicit long-range electrostatics. PET-MAD's energies favour large dipoles more than r²SCAN's do, so it probably exaggerates differences between layers. The slab's free faces can set its gap. The melt's height is fixed by an assumed volume for each oxide, which the added thickness mostly repeats.", "note": "This is one small glass. Its step scatters from glass to glass by 0.6 to 1.2 V, depending on the layer, so only the mean of many is a prediction. A state's shares are as the DFT code divides it among the atoms, and another division would give other shares.", "zero_of_the_shifts": "The blank only adds HfO₂ to HfO₂, which should shift nothing, yet its vacuum step lies 0.26 ± 0.05 V from that of the stack with no layer, for an unknown cause. So the zero of these shifts is unsure by about that much, and those from the blank were mostly more negative than the measured ones.", "threshold_shift_of_all_cells_V": {"mean": -0.715, "standard_error": 0.075, "cells": 126, "mean_from_the_stack_with_no_layer": -0.449}, "r2SCAN": {"vacuum_step_hafnia_less_silica_eV": -1.603, "slab_gap_eV": 4.178, "highest_filled_state_shares": {"Si": 0.0, "O": 0.92, "Hf": 0.05, "Li": 0.03, "Ga": 0.0}, "lowest_empty_state_shares": {"Si": 0.0, "O": 0.42, "Hf": 0.56, "Li": 0.0, "Ga": 0.02}, "threshold_shift_V": 0.356, "largest_force_left_eV_per_angstrom": 0.063, "dopants": {"Ga": {"effective_coordination_number": 3.82, "oxygen_bond_angstrom": 1.875, "share_of_its_oxygens_on_Si": 0.25, "share_of_its_oxygens_on_Hf": 0.75}, "Li": {"effective_coordination_number": 3.03, "oxygen_bond_angstrom": 1.966, "share_of_its_oxygens_on_Si": 0.44, "share_of_its_oxygens_on_Hf": 0.69}}, "Si_O_Si_bridges": 46, "oxygens_on_one_Si": 5, "O_O_bonds": 0}, "structure_from_the_learned_potentials": {"cell_angstrom": [10.5, 10.5, 28.0], "elements": "Si O O O O O O Si O Si O O Si O Si Si O O O O O O O Si O Si Si Si O Si O O Si O Si O O O Si Si O O O O O O Si Si O O O O O O Si Si O O O O O Si Si O O O O Si O Si O Si Hf O O Hf O O Hf Hf Hf O O Hf O O Hf O O O O O O Hf Hf O O Hf O O O O O O O O Hf O O Hf O O Hf Hf O O Hf O O O O O O Hf O Hf O O O Hf O O O Hf Hf Hf Hf O O O O O Hf Hf Li Li O O Li Ga Ga Li O O Li O Li O", "tags": "11101010101011101001100101010110001111101001011000011100110100110100000121111222111222112121221211121112111222122122121122212111121221212121222211111111111111", "positions_angstrom": [[7.04, 4.079, 12.0], [2.651, 10.263, 11.256], [2.291, 9.339, 16.941], [4.388, 4.452, 6.278], [2.67, 7.98, 12.218], [7.135, 4.186, 6.211], [1.225, 1.786, 11.771], [8.097, 5.47, 6.587], [7.201, 2.492, 12.376], [2.338, 1.19, 6.023], [6.612, 1.513, 9.972], [5.652, 2.505, 7.656], [5.615, 7.353, 9.823], [7.057, 6.643, 9.993], [1.226, 4.729, 12.68], [0.326, 8.301, 8.648], [8.684, 10.416, 10.587], [5.387, 7.601, 8.256], [7.51, 8.94, 7.189], [6.809, 0.221, 12.139], [4.529, 6.421, 13.199], [2.685, 3.723, 7.991], [7.8, 0.941, 7.78], [0.185, 2.656, 10.875], [9.202, 10.196, 5.634], [7.778, 1.245, 11.12], [0.176, 9.542, 5.965], [3.935, 7.954, 13.331], [9.549, 5.746, 5.886], [2.78, 1.366, 11.474], [7.722, 5.097, 13.028], [5.148, 8.707, 5.994], [6.307, 1.23, 8.428], [0.181, 9.492, 7.58], [1.767, 8.938, 11.217], [5.401, 4.356, 11.936], [9.547, 8.179, 9.661], [4.46, 6.432, 10.536], [7.344, 5.218, 9.294], [5.132, 10.328, 6.25], [9.177, 2.165, 11.046], [1.743, 5.409, 6.05], [5.978, 4.854, 8.492], [2.739, 4.966, 12.046], [0.517, 6.892, 7.858], [3.225, 1.944, 9.974], [4.266, 5.504, 11.859], [0.481, 6.482, 6.284], [0.49, 7.967, 5.498], [2.345, 2.781, 5.565], [3.814, 0.568, 5.705], [5.746, 8.763, 10.602], [1.606, 8.475, 9.667], [0.277, 4.165, 11.501], [2.765, 4.144, 6.42], [6.256, 7.944, 6.926], [7.644, 4.218, 10.496], [7.994, 8.405, 12.01], [8.501, 5.274, 8.162], [3.77, 1.792, 12.624], [6.557, 0.323, 5.588], [7.849, 10.387, 6.518], [6.498, 9.147, 11.989], [0.214, 8.994, 11.832], [1.267, 0.123, 5.393], [0.772, 2.629, 9.369], [5.297, 0.058, 7.876], [2.272, 2.344, 8.736], [1.971, 1.234, 7.606], [5.749, 4.013, 7.102], [7.004, 6.656, 6.307], [9.224, 8.985, 11.045], [10.007, 2.242, 22.172], [2.095, 0.496, 18.995], [5.515, 7.533, 15.551], [0.809, 5.808, 18.311], [9.917, 3.075, 17.566], [3.61, 3.991, 22.598], [2.167, 7.49, 21.076], [4.758, 5.739, 22.164], [3.338, 3.879, 17.097], [6.787, 5.584, 16.774], [1.908, 7.406, 18.938], [10.006, 5.742, 22.18], [6.007, 5.74, 20.58], [6.049, 0.489, 22.546], [0.851, 2.023, 18.48], [4.006, 5.967, 17.054], [8.858, 7.493, 22.607], [3.087, 8.12, 14.681], [8.861, 0.498, 22.606], [10.182, 0.357, 17.94], [8.859, 3.99, 22.602], [4.756, 9.237, 22.17], [0.98, 9.268, 18.364], [0.757, 9.235, 20.595], [9.758, 1.639, 15.252], [8.261, 4.131, 17.165], [1.464, 3.665, 13.898], [0.8, 3.993, 22.545], [4.997, 9.732, 16.97], [4.679, 4.136, 18.662], [7.27, 2.358, 16.931], [3.285, 9.238, 20.782], [7.206, 4.029, 18.951], [10.354, 7.836, 17.488], [3.835, 8.09, 16.686], [8.537, 2.243, 20.783], [0.801, 0.492, 22.545], [7.423, 7.492, 21.073], [1.848, 3.981, 18.917], [3.609, 7.49, 22.597], [10.008, 9.241, 22.182], [5.617, 5.922, 18.522], [8.536, 9.244, 20.796], [3.281, 5.74, 20.781], [8.453, 0.724, 16.512], [0.764, 2.241, 20.589], [4.75, 7.757, 18.591], [6.906, 0.578, 18.928], [0.755, 5.744, 20.593], [3.288, 2.239, 20.788], [6.05, 3.996, 22.545], [5.903, 2.385, 18.485], [3.61, 0.488, 22.601], [6.231, 9.209, 18.445], [9.322, 5.655, 17.986], [4.334, 2.067, 17.386], [8.757, 7.168, 15.068], [7.424, 0.493, 21.078], [7.259, 7.392, 18.858], [8.535, 5.743, 20.792], [6.049, 7.486, 22.541], [8.51, 7.353, 16.981], [7.42, 3.993, 21.073], [0.407, 3.244, 15.556], [4.756, 2.24, 22.177], [7.814, 9.245, 17.108], [6.01, 2.246, 20.594], [1.858, 2.336, 16.713], [0.8, 7.492, 22.554], [6.01, 9.236, 20.588], [2.172, 3.99, 21.072], [2.173, 0.489, 21.074], [1.258, 7.635, 13.899], [3.36, 0.486, 17.209], [4.388, 4.136, 15.293], [9.226, 4.404, 15.328], [8.266, 1.547, 13.894], [5.247, 5.737, 15.469], [9.108, 5.757, 14.005], [6.321, 9.33, 15.275], [1.436, 4.969, 16.598], [7.441, 0.304, 14.983], [5.553, 1.482, 12.801], [0.385, 5.989, 13.318], [3.452, 3.181, 13.816], [5.294, 8.881, 13.11]]}, "structure_after_r2SCAN": {"cell_angstrom": [10.5, 10.5, 28.0], "elements": "Si O O O O O O Si O Si O O Si O Si Si O O O O O O O Si O Si Si Si O Si O O Si O Si O O O Si Si O O O O O O Si Si O O O O O O Si Si O O O O O Si Si O O O O Si O Si O Si Hf O O Hf O O Hf Hf Hf O O Hf O O Hf O O O O O O Hf Hf O O Hf O O O O O O O O Hf O O Hf O O Hf Hf O O Hf O O O O O O Hf O Hf O O O Hf O O O Hf Hf Hf Hf O O O O O Hf Hf Li Li O O Li Ga Ga Li O O Li O Li O", "tags": "11101010101011101001100101010110001111101001011000011100110100110100000121111222111222112121221211121112111222122122121122212111121221212121222211111111111111", "positions_angstrom": [[7.04, 4.112, 11.978], [2.674, 10.292, 11.234], [2.404, 9.463, 16.803], [4.388, 4.452, 6.278], [2.675, 8.011, 12.185], [7.135, 4.186, 6.211], [1.272, 1.822, 11.778], [8.097, 5.47, 6.587], [7.2, 2.533, 12.363], [2.338, 1.19, 6.023], [6.621, 1.541, 9.964], [5.652, 2.505, 7.656], [5.655, 7.399, 9.812], [7.074, 6.65, 9.99], [1.259, 4.801, 12.569], [0.326, 8.301, 8.648], [8.666, 10.434, 10.544], [5.387, 7.601, 8.256], [7.51, 8.94, 7.189], [6.833, 0.255, 12.139], [4.535, 6.449, 13.163], [2.685, 3.723, 7.991], [7.8, 0.941, 7.78], [0.206, 2.651, 10.877], [9.202, 10.196, 5.634], [7.78, 1.269, 11.114], [0.176, 9.542, 5.965], [3.945, 7.988, 13.282], [9.549, 5.746, 5.886], [2.819, 1.39, 11.462], [7.698, 5.155, 13.008], [5.148, 8.707, 5.994], [6.307, 1.23, 8.428], [0.181, 9.492, 7.58], [1.779, 8.976, 11.188], [5.408, 4.399, 11.884], [9.55, 8.187, 9.658], [4.484, 6.516, 10.519], [7.346, 5.222, 9.289], [5.132, 10.328, 6.25], [9.21, 2.146, 11.119], [1.743, 5.409, 6.05], [5.978, 4.854, 8.492], [2.756, 5.029, 11.915], [0.517, 6.892, 7.858], [3.245, 1.969, 9.963], [4.285, 5.555, 11.803], [0.481, 6.482, 6.284], [0.49, 7.967, 5.498], [2.345, 2.781, 5.565], [3.814, 0.568, 5.705], [5.817, 8.828, 10.543], [1.616, 8.496, 9.646], [0.284, 4.184, 11.443], [2.765, 4.144, 6.42], [6.256, 7.944, 6.926], [7.675, 4.225, 10.486], [8.017, 8.439, 12.005], [8.501, 5.274, 8.162], [3.822, 1.813, 12.603], [6.557, 0.323, 5.588], [7.849, 10.387, 6.518], [6.528, 9.187, 11.955], [0.228, 9.058, 11.797], [1.267, 0.123, 5.393], [0.768, 2.597, 9.366], [5.297, 0.058, 7.876], [2.272, 2.344, 8.736], [1.971, 1.234, 7.606], [5.749, 4.013, 7.102], [7.004, 6.656, 6.307], [9.236, 9.021, 11.024], [10.134, 2.351, 22.023], [2.209, 0.601, 18.857], [5.585, 7.63, 15.449], [0.921, 5.925, 18.17], [9.981, 3.111, 17.43], [3.736, 4.1, 22.449], [2.294, 7.599, 20.928], [4.884, 5.848, 22.016], [3.443, 3.971, 16.984], [6.885, 5.666, 16.615], [2.066, 7.517, 18.781], [10.132, 5.851, 22.031], [6.134, 5.849, 20.431], [6.176, 0.598, 22.397], [0.958, 2.115, 18.335], [4.101, 6.051, 16.954], [8.984, 7.602, 22.458], [3.11, 8.135, 14.638], [8.988, 0.607, 22.458], [10.304, 0.435, 17.802], [8.985, 4.099, 22.453], [4.883, 9.346, 22.021], [1.107, 9.375, 18.222], [0.884, 9.344, 20.446], [9.869, 1.714, 15.119], [8.361, 4.221, 17.013], [1.552, 3.767, 13.794], [0.927, 4.102, 22.396], [5.106, 9.832, 16.858], [4.797, 4.223, 18.533], [7.348, 2.468, 16.768], [3.412, 9.347, 20.634], [7.315, 4.138, 18.802], [10.49, 7.908, 17.376], [3.934, 8.179, 16.613], [8.663, 2.352, 20.634], [0.928, 0.601, 22.396], [7.549, 7.601, 20.924], [1.967, 4.083, 18.776], [3.736, 7.599, 22.448], [10.135, 9.35, 22.033], [5.743, 6.001, 18.383], [8.662, 9.353, 20.647], [3.408, 5.849, 20.632], [8.561, 0.833, 16.408], [0.89, 2.35, 20.44], [4.901, 7.843, 18.476], [7.047, 0.683, 18.775], [0.882, 5.854, 20.444], [3.414, 2.348, 20.639], [6.177, 4.106, 22.396], [6.016, 2.482, 18.336], [3.736, 0.597, 22.452], [6.366, 9.307, 18.299], [9.446, 5.725, 17.842], [4.43, 2.16, 17.27], [8.887, 7.246, 14.958], [7.55, 0.602, 20.93], [7.396, 7.476, 18.713], [8.661, 5.852, 20.643], [6.176, 7.595, 22.392], [8.647, 7.442, 16.867], [7.547, 4.102, 20.924], [0.502, 3.32, 15.43], [4.883, 2.349, 22.028], [7.959, 9.332, 16.988], [6.137, 2.355, 20.446], [1.957, 2.431, 16.584], [0.926, 7.601, 22.406], [6.137, 9.345, 20.439], [2.298, 4.099, 20.923], [2.299, 0.598, 20.925], [1.274, 7.695, 13.852], [3.476, 0.593, 17.0], [4.475, 4.223, 15.18], [9.324, 4.477, 15.187], [8.401, 1.599, 13.79], [5.326, 5.832, 15.333], [9.154, 5.83, 13.879], [6.408, 9.414, 15.167], [1.52, 5.059, 16.47], [7.555, 0.375, 14.891], [5.599, 1.506, 12.867], [0.419, 6.07, 13.181], [3.526, 3.28, 13.71], [5.296, 8.912, 13.038]]}, "run_times": ["melt and quench of 2 cells with the learned potential PET-MAD, 64 runs (158 atoms): 2,067 to 6,569 s each on 4 vCPUs (AMD EPYC, Intel Xeon).", "r²SCAN relaxation, 126 runs (158 atoms): 96 to 869 s each on 16 vCPUs (AMD EPYC, Intel Xeon).", "HSE06 single point, 4 runs (158 atoms): 362 to 880 s each on 16 vCPUs (AMD EPYC, Intel Xeon)."]}